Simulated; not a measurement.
{"material": "amorphous SiO₂/largely crystalline HfO₂ with an oxide layer of 50% Tm and 50% Zr", "family": "dipole layers between amorphous silica and largely crystalline hafnia", "design": {"dopant": "Tm", "codopant": "Zr", "share": 50}, "added_cations_1e14_per_cm2": {"Tm": 3.63, "Zr": 3.63}, "method": "Learned potentials made this structure. NEP89 quenched the two films, and PET-MAD relaxed them, and then, with every mass set to 25 u, melted the middle of the stack at 5000 K, held it at 3200 K for 4.5 ps, cooled it to 1400 K in 9 ps and then to 100 K, and relaxed it. r²SCAN in our DFT code at 500 eV (PAW, Γ point, dipole correction) then relaxed it for up to 12 steps, towards 0.12 eV/Å. Atoms tagged 0 stayed where the potentials put them, and those tagged 2 moved as one body. The undoped stacks' and crystalline oxides' values were calculated beforehand in our DFT code, with the same PAW files. A threshold shift is the vacuum step of a blank, which is the same stack with a layer of HfO₂, less this stack's. The learned potential is poor for open 4f shells, so it melted Lu in place of Tm, and only the DFT relaxation tells the two apart. There Tm is trivalent, with its 4f electrons held in the core, so their levels are left out of the gap.", "check_against_measurements": "This method missed its check: for six elements, differences between mean shifts were 0.32 V off, where 0.25 was allowed and predicting no change gives 0.44. That supports a large change's direction, and not its size. The other quantities are unchecked. No measured shift was compared for Tm. No measured shift was compared for Zr.", "limits": "There is no silicon channel, gate metal or fixed charge, and the layer was put at the interface by hand. The potentials have no explicit long-range electrostatics. PET-MAD's energies favour large dipoles more than r²SCAN's do, so it probably exaggerates differences between layers. The slab's free faces can set its gap. The melt's height is fixed by an assumed volume for each oxide, which the added thickness mostly repeats.", "note": "This is one small glass. Its step scatters from glass to glass by 0.6 to 1.2 V, depending on the layer, so only the mean of many is a prediction. A state's shares are as our DFT code divides it among the atoms, and another division would give other shares.", "caution": "Some of these results are doubtful; see the notes after them.", "zero_of_the_shifts": "The blank only adds HfO₂ to HfO₂, which should shift nothing, yet its vacuum step lies 0.26 ± 0.05 V from that of the stack with no layer, for an unknown cause. So the zero of these shifts is unsure by about that much, and those from the blank were mostly more negative than the measured ones. This layer's mean shift is negative from the blank and positive from the stack with no layer, so the calculation doesn't show which way it moves a threshold.", "threshold_shift_of_all_cells_V": {"mean": -0.135, "standard_error": 0.071, "cells": 128, "mean_from_the_stack_with_no_layer": 0.13}, "r2SCAN": {"vacuum_step_hafnia_less_silica_eV": -1.298, "slab_gap_eV": 4.5, "highest_filled_state_shares": {"Si": 0.0, "O": 0.95, "Hf": 0.05, "Zr": 0.0, "Tm": 0.0}, "lowest_empty_state_shares": {"Si": 0.01, "O": 0.48, "Hf": 0.1, "Zr": 0.37, "Tm": 0.03}, "threshold_shift_V": -0.246, "largest_force_left_eV_per_angstrom": 0.288, "dopants": {"Tm": {"effective_coordination_number": 4.96, "oxygen_bond_angstrom": 2.185, "share_of_its_oxygens_on_Si": 0.4, "share_of_its_oxygens_on_Hf": 0.55}, "Zr": {"effective_coordination_number": 4.23, "oxygen_bond_angstrom": 1.996, "share_of_its_oxygens_on_Si": 0.23, "share_of_its_oxygens_on_Hf": 0.38}}, "Si_O_Si_bridges": 43, "oxygens_on_one_Si": 10, "O_O_bonds": 0}, "structure_from_the_learned_potentials": {"cell_angstrom": [10.5, 10.5, 29.0], "elements": "Si O Si Si Si O O O O Si O O Si O O O O O Si O O Si O O Si Si O Si O Si O O O O Si O O Si O Si O O O Si Si O Si Si Si O Si O O O Si O O O O O O O O Si O O O O O Si O O Hf O Hf O O O O O O Hf O O O Hf Hf O Hf O O Hf Hf Hf O O Hf O Hf O O Hf Hf Hf O Hf O O O Hf O O Hf Hf Hf O O O O O O Hf O O Hf O O O O O O O O O O Hf O O Hf Hf O O O O O O Zr Zr Tm O Tm O O O Zr O O O O Tm O O O Zr Tm O", "tags": "0000100111000100000111001101100111011011100001101100001110011011110010002212121222122121222221112111211221222211221221211221112222211111121111111111111111111111111111", "positions_angstrom": [[8.664, 9.329, 6.175], [10.185, 8.838, 6.114], [7.684, 6.596, 6.028], [7.259, 2.282, 8.454], [7.713, 8.71, 11.588], [2.057, 10.131, 6.096], [5.978, 1.662, 7.66], [2.373, 5.977, 11.269], [4.658, 6.984, 12.206], [2.733, 2.336, 9.047], [9.453, 3.037, 5.181], [3.985, 9.291, 7.571], [4.941, 5.082, 6.201], [10.106, 10.118, 9.538], [10.035, 4.465, 7.43], [1.264, 8.725, 8.16], [8.048, 9.364, 7.695], [1.68, 3.224, 8.228], [7.469, 8.053, 8.495], [3.819, 9.853, 12.426], [3.702, 7.377, 9.634], [3.62, 6.306, 16.291], [6.226, 5.941, 5.685], [8.746, 0.332, 5.565], [5.176, 4.308, 9.117], [3.914, 6.406, 10.948], [8.416, 2.32, 7.339], [9.152, 0.597, 10.44], [4.128, 3.105, 9.209], [5.539, 1.998, 6.115], [4.389, 0.881, 5.844], [0.317, 7.548, 10.303], [7.808, 8.121, 10.063], [7.919, 1.328, 9.635], [3.386, 0.126, 6.886], [2.152, 1.966, 10.488], [0.45, 4.963, 9.836], [2.026, 5.938, 6.049], [8.607, 10.078, 11.592], [5.087, 10.387, 11.418], [6.693, 3.674, 9.101], [6.88, 1.986, 5.192], [7.811, 8.13, 5.427], [4.512, 8.522, 8.873], [0.859, 4.606, 8.344], [10.078, 1.745, 11.104], [1.083, 1.967, 11.72], [1.22, 8.806, 6.538], [0.797, 6.113, 10.923], [4.888, 5.135, 10.488], [9.922, 4.499, 5.801], [8.8, 5.603, 5.406], [1.813, 5.718, 7.65], [5.887, 7.891, 8.354], [2.174, 9.759, 12.19], [2.442, 2.282, 16.051], [5.332, 1.424, 11.795], [4.932, 5.23, 7.805], [3.539, 5.602, 5.583], [1.949, 9.506, 10.608], [1.472, 0.642, 12.608], [0.9, 5.006, 5.285], [4.801, 9.802, 9.928], [0.753, 8.969, 9.653], [6.233, 9.328, 11.98], [8.031, 7.527, 12.623], [4.967, 3.49, 5.891], [1.839, 7.519, 5.796], [10.381, 5.788, 12.194], [8.409, 1.913, 5.768], [7.998, 6.759, 7.643], [3.024, 1.074, 8.129], [6.235, 5.238, 22.293], [7.347, 3.488, 22.002], [4.628, 10.47, 19.57], [10.068, 10.486, 21.805], [5.764, 3.294, 17.913], [7.677, 1.739, 23.816], [0.691, 3.446, 18.108], [4.868, 1.736, 23.768], [10.067, 3.481, 21.801], [3.571, 10.485, 23.391], [3.274, 3.542, 18.011], [2.099, 10.485, 21.999], [7.348, 10.49, 22.003], [1.852, 5.187, 18.351], [0.983, 1.735, 22.282], [0.368, 5.191, 20.054], [0.985, 8.736, 22.284], [2.427, 8.736, 23.814], [2.426, 1.738, 23.808], [8.823, 3.486, 23.389], [0.985, 5.234, 22.283], [9.926, 3.313, 19.661], [8.81, 8.903, 19.816], [8.434, 9.062, 17.065], [6.236, 8.74, 22.291], [9.499, 10.079, 14.583], [2.024, 8.845, 18.127], [3.185, 5.185, 19.861], [4.819, 10.488, 21.808], [9.966, 7.121, 19.7], [4.263, 3.384, 16.032], [8.822, 10.488, 23.391], [7.679, 5.237, 23.819], [2.159, 1.704, 18.054], [10.121, 1.736, 23.761], [4.869, 5.237, 23.767], [2.097, 6.986, 22.001], [6.233, 1.739, 22.292], [8.801, 1.45, 19.479], [3.852, 7.346, 15.151], [3.571, 6.985, 23.393], [3.569, 3.486, 23.392], [10.123, 10.471, 19.737], [10.066, 6.984, 21.801], [4.869, 8.735, 23.764], [6.296, 10.485, 18.216], [2.426, 5.235, 23.813], [1.56, 8.806, 16.207], [5.976, 1.822, 20.129], [8.825, 6.986, 23.392], [7.679, 8.742, 23.818], [0.754, 1.746, 20.16], [4.512, 3.503, 19.682], [2.316, 5.243, 16.168], [4.818, 6.986, 21.808], [10.121, 5.234, 23.758], [4.818, 3.486, 21.809], [2.098, 3.487, 21.996], [10.121, 8.731, 23.76], [0.778, 0.082, 18.117], [0.821, 8.754, 20.102], [5.975, 8.792, 20.189], [3.352, 0.038, 17.853], [7.25, 8.54, 18.566], [3.449, 1.708, 19.727], [7.347, 6.989, 22.008], [7.166, 1.881, 18.411], [6.84, 5.277, 18.041], [1.236, 3.213, 12.664], [0.781, 6.99, 18.229], [5.885, 5.12, 19.992], [5.868, 2.645, 14.982], [3.705, 3.843, 14.158], [5.943, 7.128, 18.04], [8.943, 5.847, 13.472], [0.348, 8.644, 14.726], [1.457, 3.72, 14.638], [8.189, 3.788, 18.795], [4.918, 8.357, 13.744], [3.431, 8.834, 19.672], [1.614, 8.61, 13.146], [4.881, 5.273, 16.521], [7.862, 10.246, 15.65], [3.234, 6.948, 17.769], [7.299, 4.326, 13.409], [6.323, 9.472, 14.844], [8.29, 6.582, 18.794], [5.391, 3.257, 12.988], [9.846, 6.958, 14.788], [7.96, 1.711, 16.469], [7.646, 4.983, 16.256], [7.913, 3.438, 15.19], [4.5, 6.992, 19.673], [9.745, 4.074, 14.606]]}, "structure_after_r2SCAN": {"cell_angstrom": [10.5, 10.5, 29.0], "elements": "Si O Si Si Si O O O O Si O O Si O O O O O Si O O Si O O Si Si O Si O Si O O O O Si O O Si O Si O O O Si Si O Si Si Si O Si O O O Si O O O O O O O O Si O O O O O Si O O Hf O Hf O O O O O O Hf O O O Hf Hf O Hf O O Hf Hf Hf O O Hf O Hf O O Hf Hf Hf O Hf O O O Hf O O Hf Hf Hf O O O O O O Hf O O Hf O O O O O O O O O O Hf O O Hf Hf O O O O O O Zr Zr Tm O Tm O O O Zr O O O O Tm O O O Zr Tm O", "tags": "0000100111000100000111001101100111011011100001101100001110011011110010002212121222122121222221112111211221222211221221211221112222211111121111111111111111111111111111", "positions_angstrom": [[8.664, 9.329, 6.175], [10.185, 8.838, 6.114], [7.684, 6.596, 6.028], [7.259, 2.282, 8.454], [7.657, 8.796, 11.568], [2.057, 10.131, 6.096], [5.978, 1.662, 7.66], [2.363, 5.996, 11.29], [4.687, 7.029, 12.162], [2.743, 2.341, 9.032], [9.453, 3.037, 5.181], [3.985, 9.291, 7.571], [4.941, 5.082, 6.201], [10.06, 10.084, 9.486], [10.035, 4.465, 7.43], [1.264, 8.725, 8.16], [8.048, 9.364, 7.695], [1.68, 3.224, 8.228], [7.469, 8.053, 8.495], [3.787, 9.873, 12.396], [3.692, 7.372, 9.621], [3.307, 6.453, 16.052], [6.226, 5.941, 5.685], [8.746, 0.332, 5.565], [5.177, 4.31, 9.112], [3.893, 6.426, 10.945], [8.416, 2.32, 7.339], [9.138, 0.585, 10.381], [4.139, 3.105, 9.176], [5.539, 1.998, 6.115], [4.389, 0.881, 5.844], [0.324, 7.572, 10.304], [7.769, 8.162, 10.068], [7.877, 1.302, 9.621], [3.386, 0.126, 6.886], [2.199, 1.971, 10.484], [0.456, 4.987, 9.836], [2.026, 5.938, 6.049], [8.622, 10.107, 11.581], [5.012, 10.454, 11.376], [6.697, 3.682, 9.099], [6.88, 1.986, 5.192], [7.811, 8.13, 5.427], [4.512, 8.522, 8.873], [0.859, 4.606, 8.344], [10.079, 1.743, 10.974], [1.051, 1.968, 11.638], [1.22, 8.806, 6.538], [0.78, 6.136, 10.936], [4.841, 5.106, 10.508], [9.922, 4.499, 5.801], [8.8, 5.603, 5.406], [1.813, 5.718, 7.65], [5.887, 7.891, 8.354], [2.149, 9.789, 12.12], [2.132, 2.402, 15.792], [5.184, 1.51, 11.663], [4.932, 5.23, 7.805], [3.539, 5.602, 5.583], [1.95, 9.592, 10.526], [1.44, 0.668, 12.565], [0.9, 5.006, 5.285], [4.794, 9.797, 9.914], [0.743, 8.983, 9.636], [6.218, 9.495, 11.992], [7.874, 7.62, 12.63], [4.967, 3.49, 5.891], [1.839, 7.519, 5.796], [10.336, 5.872, 12.208], [8.409, 1.913, 5.768], [7.998, 6.759, 7.643], [3.024, 1.074, 8.129], [5.787, 5.362, 21.965], [6.898, 3.612, 21.674], [4.208, 10.631, 19.262], [9.62, 10.61, 21.477], [5.385, 3.396, 17.586], [7.229, 1.863, 23.488], [0.307, 3.583, 17.781], [4.42, 1.859, 23.44], [9.619, 3.605, 21.472], [3.122, 10.609, 23.063], [2.89, 3.698, 17.726], [1.65, 10.608, 21.671], [6.9, 10.614, 21.675], [1.463, 5.328, 18.059], [0.535, 1.859, 21.954], [-0.046, 5.316, 19.731], [0.537, 8.859, 21.956], [1.978, 8.86, 23.486], [1.978, 1.862, 23.48], [8.374, 3.609, 23.061], [0.537, 5.358, 21.955], [9.532, 3.422, 19.342], [8.312, 8.904, 19.78], [8.446, 9.781, 17.459], [5.788, 8.863, 21.963], [9.451, 10.087, 14.507], [1.637, 8.989, 17.903], [2.772, 5.323, 19.582], [4.371, 10.612, 21.48], [9.556, 7.232, 19.387], [3.953, 3.477, 15.802], [8.374, 10.612, 23.063], [7.231, 5.36, 23.49], [1.751, 1.837, 17.819], [9.672, 1.86, 23.433], [4.421, 5.361, 23.439], [1.649, 7.109, 21.672], [5.784, 1.862, 21.964], [8.352, 1.628, 19.281], [3.678, 7.494, 14.937], [3.123, 7.108, 23.064], [3.12, 3.609, 23.063], [9.564, 10.52, 19.292], [9.617, 7.108, 21.473], [4.421, 8.859, 23.436], [5.91, 10.628, 17.96], [1.978, 5.359, 23.485], [1.396, 8.856, 15.947], [5.545, 1.969, 19.813], [8.377, 7.11, 23.064], [7.231, 8.866, 23.49], [0.308, 1.831, 19.792], [4.113, 3.653, 19.372], [1.991, 5.427, 15.878], [4.37, 7.11, 21.48], [9.672, 5.357, 23.43], [4.37, 3.61, 21.481], [1.65, 3.611, 21.668], [9.673, 8.855, 23.432], [0.444, 0.215, 17.811], [0.354, 8.898, 19.749], [5.542, 8.914, 19.875], [2.998, 0.199, 17.58], [6.86, 8.726, 18.378], [3.028, 1.864, 19.46], [6.899, 7.113, 21.68], [6.776, 2.019, 18.147], [6.472, 5.455, 17.698], [1.08, 3.271, 12.499], [0.414, 7.131, 17.936], [5.494, 5.258, 19.641], [5.574, 2.775, 14.725], [3.436, 4.013, 13.952], [5.587, 7.311, 17.752], [8.772, 5.88, 13.386], [0.243, 8.593, 14.485], [1.172, 3.858, 14.454], [7.807, 3.934, 18.438], [5.037, 8.395, 13.722], [3.018, 8.982, 19.413], [1.521, 8.58, 12.933], [4.542, 5.395, 16.308], [7.909, 10.378, 15.633], [2.872, 7.076, 17.513], [7.066, 4.426, 13.168], [6.437, 9.32, 15.062], [7.945, 6.784, 18.335], [5.118, 3.442, 12.735], [9.66, 6.961, 14.736], [7.68, 1.834, 16.226], [7.281, 5.18, 15.897], [7.568, 3.544, 14.969], [4.108, 7.122, 19.352], [9.445, 4.102, 14.416]]}, "notes_on_the_results": {"known_limit": "Where our DFT code holds a lanthanide's 4f shell in the core, it uses pslibrary's PAW files with an added f projector. That projector was set by agreement with VASP, so a repeat in VASP isn't wholly independent. "}, "run_times": ["melt and quench of 2 cells with the learned potential PET-MAD, 64 runs (166 atoms): 2,627 to 6,850 s each on 4 vCPUs (AMD EPYC, Intel Xeon).", "r²SCAN relaxation in our DFT code, 128 runs (166 atoms): 137 to 1,995 s each on 16 vCPUs (AMD EPYC, Intel Xeon).", "HSE06 single point in our DFT code, 4 runs (166 atoms): 693 to 1,357 s each on 16 vCPUs (AMD EPYC, Intel Xeon)."]}